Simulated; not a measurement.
{"property": "adsorption energy", "adsorbate": "MeSH", "adsorbate_name": "methanethiol", "adsorbate_formula": "CH4S", "surface": "bare cubic TaN(100), distorted", "series": ["Adsorption of H2S and the thiols, RSH, on bare cubic TaN(100), distorted, changing the group R", "Adsorption of MeSH on the bare (100) faces of cubic nitrides and carbides, changing the compound"], "definition": "The energy of the slab with one adsorbate, less those of the relaxed clean slab and the free adsorbate, so that a negative one means binding. It has no zero-point, thermal or spin–orbit term.", "method": "Plane-wave PAW DFT, with a dipole correction and Gaussian smearing of 0.2 eV, extrapolated to none. r²SCAN+rVV10 relaxed the slabs at a cutoff of 570 eV with a Γ-centred 3×3 mesh. rev-vdW-DF2, vdW-DF2 and RPBE each relaxed the lowest structure and its references again, with no search of its own (so a looser form may be lower in it) and with the slab scaled to its own lattice, at 510 eV (570 for vdW-DF2). The free adsorbate is in a box, at Γ with 0.01 eV of smearing. The DFT code's cutoffs are the middle of a smooth edge, and its single points have its search for lower electronic states. The slab's runs have no spin.", "slab": "The slab was cut from the bulk crystal, with 3 atomic layers. The lowest is held at the bulk's places. The best arrangements from annealing with the learned potential PET-MAD-S were at most 0.01 eV lower in DFT. Its cell has 48 Ta and 48 N, and one adsorbate on one side, which is 0.65 per nm².", "search": "The learned potential PET-MAD with D3 and another learned potential proposed poses from 208 starts and 48 further moves. DFT took a few steps in 10 trials, and went on to relax 4. The search was for the whole molecule, and didn't look for its reactions, whose products may lie much lower. Starts were put in contact, so a barrier may lie between the gas and a structure here.", "known_errors": "Against 5 measured energies of small molecules on RuO₂, IrO₂ and TiN, r²SCAN+rVV10 failed our check. It missed them by 0.47 eV on average (41% of their mean), mostly binding too strongly. The other methods' errors in the energies were 31% in rev-vdW-DF2, 17% in vdW-DF2 and 36% in RPBE. None of those adsorbates had S. Against the RPA on its own structures, on Cu, Ru, Mo and TiN, r²SCAN+rVV10 bound molecules more strongly by 0.42 eV on average (44%, in 38 cases), and atoms and radicals by 0.45 eV (12%, in 17). rev-vdW-DF2 did so by 21% and 13%. In 70 random cases, two searches that were at least as thorough as this one differed by over 0.05 eV in five (by up to 1.2 eV, or about 50%), and in a sixth only one of them found a minimum with the molecule whole. So a lower structure is missed in a few per cent or more. In 25 cases, 1.3 to 2 times the area moved the energy by 0.02 eV on average (1%), and 0.19 at most. On ten metallic faces two more held layers moved CO's and O's energies by 0.06 eV on average (2%), and by 0.13 at most. ", "notes": ["Real cubic TaN has vacancies. This perfect, thin slab distorts, which lifts one top N in four and lowers the energy by about 0.17 eV for each top Ta. That pattern is this cell's, not a measured one, and an adsorbate can change it.", "The energies here count from a higher, metastable form."], "adsorption_energy_eV": {"r²SCAN+rVV10": -1.11, "rev-vdW-DF2": -1.05, "vdW-DF2": -0.8, "RPBE": -0.31}, "agreement": "The 4 functionals agree on the sign. They span 0.80 eV, or 72% of r²SCAN+rVV10's value.", "log10_of_the_desorption_rate_per_s": {"about": "Only an estimate, which takes the binding energy for the barrier. Its prefactor of 1e15 per second is assumed, and could be off by two or three powers of ten. Each 0.1 eV of error in the energy is about another, and r²SCAN+rVV10 mostly binds too strongly, so the true rate is probably higher, and may lie outside the range. A reaction may come first.", "150 °C": {"r²SCAN+rVV10": 2, "range_over_the_functionals": [2, 11]}, "300 °C": {"r²SCAN+rVV10": 5, "range_over_the_functionals": [5, 12]}}, "in_r²SCAN+rVV10": {"geometry": {"about": "A bond here is a distance within 0.4 Å of the sum of two covalent radii, or 0.3 Å with H.", "binding": "Its S is bonded to 1 Ta of the surface.", "bonds_to_the_surface": {"adsorbate S (which had bonds to 1 C and 1 H) to surface Ta (which had 5 N among its neighbours)": {"ang": [2.62], "bond_index_ICOBI": [0.45]}}, "height_of_its_lowest_S_over_the_outermost_N_ang": 2.01, "its_most_changed_bonds_free_and_adsorbed_ang": {"S–H": [[1.342, 1.356]], "C–H": [[1.088, 1.091], [1.088, 1.09], [1.087, 1.088]], "S–C": [[1.813, 1.815]]}, "angles_free_and_adsorbed_deg": {"at its bonded S": [[97.0], [97.1]]}, "largest_move_in_the_slab_but_for_H_ang": {"N": 0.23}, "shortest_distance_to_its_periodic_images_ang": 9.85}, "parts_of_the_energy_eV": {"straining_the_slab": 0.13, "straining_the_adsorbate": 0.01, "joining_the_two_in_those_shapes": -1.25}, "rVV10's_term_within_the_whole_eV": -0.32, "bader_charges_e": {"net_on_the_adsorbate's_atoms": 0.01, "at_its_closest_bonds_before_and_after": {"adsorbate S (which had bonds to 1 C and 1 H)": [0.02, -0.04], "surface Ta (which had 5 N among its neighbours)": [1.81, 1.9]}}, "dipole_of_the_free_adsorbate_debye": 1.59, "work_function_clean_and_covered_eV": [3.35, 2.97], "d_band_centre_of_the_clean_site_from_the_fermi_level_eV": {"Ta": 0.54}, "vibrations": {"about": "Harmonic and unscaled. The slab is fixed but for atoms bonded to the adsorbate (unless 6.5 or more times as heavy as their partner), so some modes are partly the slab's. The zero-point change is with all of it fixed. The adsorbed list has only modes with over 12% of their kinetic energy on the adsorbate. Modes against the surface are rough, and those under 100 cm⁻¹ aren't listed.", "free_per_cm": [3139, 3135, 3045, 2685, 1483, 1469, 1348, 1098, 976, 801, 710, 241], "adsorbed_per_cm": [3139, 3116, 3018, 2509, 1465, 1455, 1320, 1069, 966, 784, 690, 517, 222, 196, 176, 144], "change_of_zero_point_energy_on_adsorption_eV": 0.04}, "structure": {"about": "In Å, from the slab's nearest atom, with z along the outward normal.", "cell_ang": [[12.409, 0.0, 0.0], [0.0, 12.409, 0.0], [0.0, 0.0, 26.0]], "adsorbate": ["C -0.33 1.70 3.20", "S -0.16 -0.01 2.61", "H -0.54 1.70 4.26", "H 0.63 2.18 3.01", "H -1.12 2.21 2.64", "H -1.47 -0.36 2.72"], "nearest_atoms_of_the_slab": ["Ta 0.00 0.00 0.00", "N -1.60 1.57 0.11", "N -1.66 -1.58 0.08", "N 1.55 1.56 0.28", "Ta 0.06 3.19 -0.06", "N 1.44 -1.59 0.42", "Ta -3.30 0.06 -0.05", "N 1.47 4.65 0.68", "Ta -3.29 3.01 -0.05", "N -1.65 4.65 0.08"]}}, "as_the_other_functionals_relaxed_it": {"rev-vdW-DF2": {"lattice_longer_by_percent": 0.4, "bond_from_its_S_to_Ta_ang": 2.61}, "vdW-DF2": {"lattice_longer_by_percent": 2.9, "bond_from_its_S_to_Ta_ang": 2.73, "note": "Relaxed again without the adsorbate, its slab ended 0.05 eV below its first form in this functional, and its energies count from that lower one."}, "RPBE": {"lattice_longer_by_percent": 1.2, "bond_from_its_S_to_Ta_ang": 2.71}}, "orbital_levels_from_the_vacuum_eV": {"about": "An empty level within 1.2 eV of the vacuum is left out.", "r²SCAN+rVV10": {"free_adsorbate": {"highest_filled": -5.79}}}, "runs_below": "They are those on the slab with its adsorbate, and any that ran out of memory. The references' had like inputs, and are left out with their warnings. The first steps were stopped after six on purpose, which the DFT code can call a failure.", "run_times": ["run in the DFT code that needed more memory, 18 runs: 126 to 1,052 s each on 8 vCPUs (AMD EPYC, Intel Xeon).", "relaxations with a learned potential, and not DFT (102 atoms): 37 s on one shared H100.", "search for poses with the learned potential PET-MAD-S 1.6.0 and D3 (102 atoms): 1,394 s on 16 vCPUs (AMD EPYC).", "r²SCAN+rVV10 first steps from several poses in the DFT code, 3 runs (102 atoms): 1,591 to 3,667 s each on 16 vCPUs (AMD EPYC, Intel Xeon).", "r²SCAN+rVV10 relaxation, 4 runs (102 atoms): 681 to 3,164 s each on 16 vCPUs (AMD EPYC, Intel Xeon).", "r²SCAN+rVV10 forces at displaced structures, for vibrations, in the DFT code (102 atoms): 11,588 s on 16 vCPUs (Intel Xeon).", "r²SCAN+rVV10 single point, 4 runs (102 atoms): 590 to 913 s each on 16 vCPUs (AMD EPYC, Intel Xeon).", "rev-vdW-DF2 relaxation (102 atoms): 1,302 s on 16 vCPUs (Intel Xeon).", "rev-vdW-DF2 single point (102 atoms): 154 s on 16 vCPUs (AMD EPYC).", "vdW-DF2 relaxation (102 atoms): 1,877 s on 16 vCPUs (AMD EPYC).", "vdW-DF2 single point (102 atoms): 279 s on 16 vCPUs (Intel Xeon).", "RPBE relaxation (102 atoms): 977 s on 16 vCPUs (Intel Xeon).", "RPBE single point (102 atoms): 174 s on 16 vCPUs (Intel Xeon)."]}